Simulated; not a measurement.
{"step": "(EtCp)* → cyclo[C(CHCH3)CHCHCHCH]* + H*", "abbreviations": {"EtCp": "ethylcyclopentadienyl, C7H9"}, "face": "CsCl-type RuSi(110)", "about": "Part of a network of reactions for the thermal atomic layer deposition of RuSi on itself. The slab was cut from the crystal at rev-vdW-DF2's lattice (a = 2.931 Å), and is 6.3 Å thick, with its lowest 50% of atoms held and Ru and Si outermost. In rev-vdW-DF2 it had the lowest surface energy of 8 endings of 5 low-index faces that aren't polar, each in its smallest cell, at chemical potentials midway between those of the film's equilibria with its two neighbouring solids. In rev-vdW-DF2's tests of this slab with Cl, CO and an adatom, a finer k-mesh than the energies' moved an energy of adsorption by up to 0.03 eV (1.5%), a wider cell (where the site was the same) by 0.02 eV (1.1%), and more held layers by 0.04 eV (2.2%), where the percentages are of those energies' mean size. The film is taken to be this form of the crystal, though it may grow in another, or be amorphous.", "method": "Plane-wave PAW DFT in our DFT code. rev-vdW-DF2 made the structures and vibrations, from starts that learned potentials proposed, and r²SCAN+rVV10, optB88-vdW and RPBE are single points on those structures. optB88-vdW is close kin to rev-vdW-DF2, so their agreement shows little, and RPBE has no dispersion, so it binds large fragments too weakly. A star marks what is adsorbed. Each fragment is alone in its cell on a clean face, where a film that grows is crowded and rough. Energies are electronic, with no zero-point energy unless they say so. The slab is Ru32Si32, with its lowest 32 atoms held, in a cell of 0.97 nm² by 25 Å, with a dipole correction. Its k-mesh is 2×2 shifted for structures and 3×3 for energies, which are extrapolated from a Gaussian smearing of 0.2 eV. Each energy had a search for lower electronic states. rev-vdW-DF2's also tested for a magnet, and the other methods have spin only where it found one. Wavenumbers are with the slab held still, so by the reduced mass the stretch of a bond to one of its atoms is too low, by up to about half where that atom is much the lighter. Reactants and products are each at their lowest found, and apart, from runs that aren't among those timed here. Atoms count as bonded within 1.22 times the sum of their covalent radii plus 0.1 Å, and hollows of different stacking aren't told apart.", "search": "The learned potential PET-MAD began 18 scans and 40 guesses with the bonds half made, and refined the lowest, which it also tried at 24 other places. Another learned potential climbed from 32 copies of the lowest tops. DFT tried 2 of the lowest paths, and a lower one may exist. Moves between sites and conformers are taken to be faster than the step. One calculator jumped between all these structures, which is the likely cause of any warning on its trajectory's energy.", "known_errors": ["Against 15 barriers of small molecules on Ru, Rh, Ir and NiAl, derived from measurements (three are those of functionals that match molecular beams, one of them RPBE), the mean absolute error was 0.41 eV (46% of the mean size) in rev-vdW-DF2, 0.50 (55%) in r²SCAN+rVV10, 0.35 (39%) in optB88-vdW and 0.16 (18%) in RPBE. On average rev-vdW-DF2 put the 7 from the gas 0.56 eV (77%) too low, the 5 splittings on the surface 0.29 eV (31%) too low and the 3 recombinations 0.28 eV (22%) too high. In rev-vdW-DF2, 29 differences between them of over 0.2 eV (0.87 on average) were 58% off, and 86% had the right sign. So rev-vdW-DF2 missed our pass mark (0.2 eV and 25%, with differences under 50% off and 85% right in sign). RPBE met it. Trends between faces are barely tested. No measured case had a halogen, a precursor or a large ligand, or was on Mo or a silicide.", "A random 162 steps were searched again on PET-MAD alone, about three times as hard and from another seed. In rev-vdW-DF2 its top was over 0.1 eV lower (about 14% of a typical barrier) in 24, and that much higher in 11. Only 10 of the lower ones were converged saddles that lead to the products, and those were at most 0.5 eV lower.", "As a test of the program alone, VASP made r²SCAN+rVV10 single points on the same structures for 1099 steps of smaller fragments without spin. Its barriers differed from our DFT code's by a mean 0.004 eV (0.6% of their mean size), and by at most 0.03."], "outcome": "The top is a saddle that was converged on DFT's forces, with a negative curvature along its mode. DFT relaxations from its two sides gave the structures before and after it. Those could stop at 0.05 eV/Å, so either may be a shelf and no true minimum.", "top_above_the_reactants_eV": {"rev-vdW-DF2": 0.56, "r²SCAN+rVV10": 0.62, "optB88-vdW": 0.56, "RPBE": 0.57, "range": "0.06 eV, 10% of their mean size (0.06 eV without RPBE)"}, "reaction_energy_eV": {"rev-vdW-DF2": 0.29, "r²SCAN+rVV10": 0.32, "optB88-vdW": 0.29, "RPBE": 0.25, "range": "0.07 eV, 24% of their mean size (0.03 eV without RPBE)", "signs": "agree"}, "rates": {"about": "By transition-state theory, at kT/h over the highest in free energy of the top and the two sides, with no tunnelling, diffusion or count of equivalent paths. Where two fragments meet, a constant is per site, and is to be multiplied by both coverages. The adsorbate's atoms vibrate harmonically on a rigid slab, with imaginary modes and those under 50 cm⁻¹ raised to that, which understates the entropy of what is loosely bound.", "°C": [200, 300, 400], "forward": {"rev-vdW-DF2_zero_point_change_to_the_top_eV": -0.17, "rev-vdW-DF2_prefactor_over_the_top_at_300_°C_per_s": "1.4e+13", "log10_rate_constant_per_s": {"rev-vdW-DF2": [8.9, 9.7, 10.3], "r²SCAN+rVV10": [8.3, 9.2, 9.9], "optB88-vdW": [8.9, 9.7, 10.3], "RPBE": [8.8, 9.6, 10.2], "range": [0.6, 0.5, 0.4], "range_without_RPBE": [0.6, 0.5, 0.4]}}, "backward": {"rev-vdW-DF2_zero_point_change_to_the_top_eV": -0.04, "rev-vdW-DF2_prefactor_over_the_top_at_300_°C_per_s": "2.2e+12", "log10_rate_constant_per_s": {"rev-vdW-DF2": [9.8, 10.2, 10.5], "r²SCAN+rVV10": [9.5, 10.0, 10.4], "optB88-vdW": [9.8, 10.3, 10.6], "RPBE": [9.3, 9.9, 10.2], "range": [0.5, 0.4, 0.4], "range_without_RPBE": [0.3, 0.3, 0.2]}}}, "in_rev-vdW-DF2": {"apart": {"(EtCp)*": "C to 1 Si; C to 1 Ru (×4)", "cyclo[C(CHCH3)CHCHCHCH]*": "C to 1 Ru (×4)", "H*": "H to 1 Ru"}, "along_the_path": {"before": {"eV_against_the_top_on_the_structures_mesh": -0.5, "parting_C5–H6_Å": 1.13, "bonded": "C to 1 Ru (×3)"}, "top": {"eV_against_the_top_on_the_structures_mesh": 0.0, "parting_C5–H6_Å": 1.67, "bonded": "H to 1 Ru; C to 1 Ru (×3)"}, "after": {"eV_against_the_top_on_the_structures_mesh": -0.24, "parting_C5–H6_Å": 2.78, "bonded": "H to 1 Ru; C to 1 Ru (×4)"}}, "at_the_top": {"bonds_to_the_slab_Å": {"H6–Ru(s)": [1.74], "C9–Ru(s)": [2.36], "C11–Ru(s)": [2.34], "C13–Ru(s)": [2.3]}, "own_bonds_Å": {"C1–C5": 1.5, "C5–C8": 1.39, "C8–C9": 1.46, "C9–C11": 1.42, "C11–C13": 1.49, "C8–C15": 1.46, "C13–C15": 1.42}, "bader_charge_e": -0.28, "bader_charges_e": {"C1": 0.03, "C5": -0.02, "C8": -0.03, "C9": -0.11, "C11": -0.14, "C13": -0.13, "C15": -0.1}, "work_function_eV": {"clean": 5.14, "with_it": 4.16}, "d_band_centre_of_the_bonded_atoms_when_clean_eV": -1.33, "largest_move_of_a_slab_atom_Å": 0.2, "wavenumbers_cm-1": "449i 73 93 130 152 168 200 214 283 317 448 539 575 584 646 673 713 749 768 796 826 876 896 942 959 1000 1020 1043 1070 1177 1229 1258 1303 1303 1345 1361 1383 1422 1429 1556 2902 2958 3015 3045 3092 3103 3109 3129", "structure_Å": "C1 0.00 0.00 3.35; H2 -0.51 -0.68 2.65; H3 1.06 -0.27 3.36; H4 -0.41 -0.19 4.36; C5 -0.20 1.44 2.96; H6 0.64 1.48 1.52; H7 0.54 2.16 3.33; C8 -1.43 1.96 2.61; C9 -1.69 3.37 2.33; H10 -1.02 4.17 2.66; C11 -3.08 3.54 2.13; H12 -3.63 4.45 2.38; C13 -3.72 2.20 2.18; H14 -4.75 2.06 2.51; C15 -2.69 1.25 2.41; H16 -2.86 0.22 2.70; Ru(s) 1.30 1.36 -0.08; Ru(s) -2.05 3.74 0.03; Ru(s) -3.67 1.37 0.04"}}, "run_times": ["a search for a fragment's poses with the learned potential PET-MAD (80 atoms): 464 s on 16 vCPUs (AMD EPYC).", "a search for a step's saddles with the learned potential PET-MAD (80 atoms): 454 s on 16 vCPUs (Intel Xeon).", "rev-vdW-DF2 search for a saddle and its ends in our DFT code, with the learned potential PET-MAD choosing the steps (80 atoms): 386 s on 16 vCPUs (AMD EPYC).", "rev-vdW-DF2 relaxation of a slab in our DFT code (64 atoms): 22 s on 16 vCPUs (AMD EPYC).", "rev-vdW-DF2 single point on a slab in our DFT code, with a search for lower electronic states, 3 runs (64 to 80 atoms): 13 to 178 s each on 16 vCPUs (AMD EPYC).", "r²SCAN+rVV10 single point on a slab in our DFT code, with a search for lower electronic states, 2 runs (64 to 80 atoms): 79 to 153 s each on 16 vCPUs (AMD EPYC, Intel Xeon).", "optB88-vdW single point on a slab in our DFT code, with a search for lower electronic states, 2 runs (64 to 80 atoms): 22 to 42 s each on 16 vCPUs (AMD EPYC).", "RPBE single point on a slab in our DFT code, with a search for lower electronic states, 2 runs (64 to 80 atoms): 19 to 41 s each on 16 vCPUs (AMD EPYC, Intel Xeon).", "searches for saddles and their ends with a learned potential, and not DFT (80 atoms): 23 s on one shared H100.", "rev-vdW-DF2 force constants of an adsorbate by finite differences in our DFT code, 3 runs (80 atoms): 497 to 744 s each on 16 vCPUs (AMD EPYC, Intel Xeon)."]}